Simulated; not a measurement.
{"formula": "Hf2Ge", "space_group": "I4/mcm", "property": "electron–phonon coupling and superconductivity", "method": {"name": "Harmonic phonons and their coupling to the electrons by linear response in r²SCAN, without spin–orbit coupling, and then the isotropic Eliashberg equations, with an assumed μ* of 0.13, the conventional value (arXiv:cond-mat/9604124), which we take at the phonons' root mean square energy", "program": "dft", "known_error": "In our tests on 39 superconductors it gave 0.3 to 5.5 times the measured transition temperature, and typically 1.3 times, on 20 its λ was typically 1.5 times the value inferred from experiment, and a few metals that hardly superconduct, or don't, got transitions of up to 12 K."}, "notes": ["The mesh of phonons stands for a supercell 16 Å wide. The electrons' smearing of 0.4 eV, with which the phonons were calculated, can hide a weak charge-density wave. For the sums over the Fermi surface, the phonons and their coupling were interpolated onto a much denser mesh.", "A transition temperature of zero means that none was found down to 0.1 K."], "caution": "Some of these results are doubtful; see the notes after them.", "values": {"electron_phonon_coupling_lambda": 0.31, "lambda_by_the_element_that_moves": {"Hf": 0.26, "Ge": 0.05}, "three_lowest_branches_share_of_lambda_percent": 16, "most_strongly_coupled_share_of_the_zone_that_gives_half_of_lambda_percent": 17, "superconducting_temperature_K": 0.0, "superconducting_temperature_at_other_mu_star_K": {"0.10": 0.11, "0.16": 0}, "superconducting_temperature_anisotropic_K": 0.0, "sommerfeld_coefficient_with_phonon_enhancement_mJ_per_K2_per_mol_of_formula_units": 3.9, "states_of_both_spins_at_fermi_level_per_eV_per_atom": 0.42, "plasma_energy_eV": 3.8, "root_mean_square_fermi_speed_1e6_m_per_s": 0.5, "coupling_weighted_logarithmic_mean_phonon_energy_meV": 14, "coupling_weighted_root_mean_square_phonon_energy_meV": 16, "lambda_times_mean_square_phonon_energy_meV2": 79, "phonon_energy_below_which_half_of_lambda_lies_meV": 13, "highest_phonon_energy_meV": 31}, "structure": {"cell": {"a": 6.606, "c": 5.278}, "sites": [["Hf", "8h", 0.1552, 0.6552, 0], ["Ge", "4a", 0, 0, 0.25]], "relaxed_in": "r²SCAN", "starting_structure": "a calculated one from the Materials Project"}, "ground_state": {"method": "r²SCAN", "program": "dft", "energy_above_hull_meV_per_atom": 0, "magnetic_order": "none"}, "notes_on_the_results": {"notes": ["The density of states is averaged over much less than 0.1 eV, and a mean over that range differs from it.", "With an eighth of the points on the mesh for the Fermi surface, λ comes out 24% lower. The density of states on the mesh for the Fermi surface is 4% above the converged one, so λ is probably about as much too high. The figure that is given for the states at the Fermi level is the converged one, and not the mesh's. The phonons' own mesh wasn't refined. The phonons were calculated directly at none of the wavevectors that would double the primitive cell, so an instability there could be missed.", "The remaining notes are on the crystal's structure and ground state.", "Learned potentials relaxed some other structures of this formula and put them higher, and DFT didn't calculate them, so one may still be lower."]}, "run_times": {"this_property": ["r²SCAN single point, 2 runs (6 atoms): 7 s (96 k-points) and 20 s (768 k-points) on 4 vCPUs.", "r²SCAN relaxation (6 atoms, 7×7×7 k-mesh, 5 steps): 20 s on 4 vCPUs (Intel Xeon).", "r²SCAN relaxation (6 atoms, 768 k-points, 4 steps): 8 s on 16 vCPUs (AMD EPYC).", "r²SCAN DFPT electron–phonon coupling with its ground state, Boltzmann resistivity and Eliashberg equations (6 atoms, 6×6×6 k-mesh, 3×3×3 q-mesh, 16×16×16 fine k- and q-mesh): 86 min on 60 vCPUs (Intel Xeon).", "Together these used 86 vCPU-hours."]}}